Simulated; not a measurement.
{"formula": "Ba4Te3Se", "space_group": "Cmmm", "property": "band gap", "method": {"name": "HSE06, without phonons or spin–orbit coupling, but for the values that name the coupling", "program": "dft", "known_error": "In our tests on 150 semiconductors to which it gave 1 to 4 eV, HSE06 missed the measured gap by 0.3 eV on average, and was up to about 1 eV too narrow in ionic ones."}, "notes": ["The change that spin–orbit coupling makes to the gap is from HSE06 made self-consistent with it.", "In our tests on 16 gaps under 4 eV, HSE06 with the coupling was 0.2 eV narrower than measured on average, and it can be 1 eV narrower in an ionic crystal."], "structure": {"cell": {"a": 9.788, "b": 13.833, "c": 4.888}, "sites": [["Ba", "4g", 0.2403, 0, 0], ["Ba", "4j", 0, 0.2448, 0.5], ["Te", "2c", 0.5, 0, 0.5], ["Te", "4e", 0.25, 0.25, 0], ["Se", "2d", 0, 0, 0.5]], "relaxed_in": "r²SCAN+rVV10", "starting_structure": "a calculated one from the Alexandria database"}, "values": {"band_gap_eV": 2.33, "gap_type": "direct", "valence_top_at": "Γ", "conduction_bottom_at": "Γ", "least_direct_gap_eV": 2.33, "band_gap_with_spin_orbit_eV": 2.06, "least_direct_gap_with_spin_orbit_eV": 2.06}, "ground_state": {"method": "r²SCAN+rVV10", "program": "dft", "energy_above_hull_meV_per_atom": 15, "band_gap_eV": 1.92, "band_gap_with_spin_orbit_eV": 1.68, "magnetic_order": "none"}, "run_times": {"this_property": ["HSE06 single point with band energies (8 atoms, 45 k-points, bands at 4 k-points): 27 s on 16 vCPUs (AMD EPYC).", "HSE06 single point (8 atoms, 12 k-points): 10 s on 16 vCPUs (AMD EPYC).", "HSE06+SOC single point (8 atoms, 12 k-points): 54 s on 16 vCPUs (AMD EPYC).", "Together these used 24 vCPU-minutes."]}}